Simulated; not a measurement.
{"formula": "Ca3SiO", "space_group": "Imma", "property": "pair of antisites", "of": {"defect": "Ca and Si on each other's sites", "charge": 0}, "method": {"name": "r²SCAN supercell, relaxed in a fixed cell", "program": "dft", "known_error": "It wasn't checked against measurement; in seven tests a larger cell changed it by up to 0.34 eV, and may change it by more where the two atoms aren't neighbours or leave their sites."}, "notes": ["Two nearby atoms of unlike elements, from among Ca and Si, were exchanged in a supercell of 60 atoms that repeats every 11.5 Å, and all atoms were relaxed in the fixed cell.", "Only the neutral defect was calculated, though in a crystal with a gap a charged one may cost less.", "An element's sites are numbered in the order in which the structure lists them.", "The remaining notes are on the crystal's structure and ground state.", "A measured crystal that otherwise matches it is reported with a distortion to a lower symmetry, which the calculated one lacks."], "caution": "The crystal's structure or ground state is in some doubt; see the notes after the results.", "values": {"energy_to_exchange_two_nearby_atoms_eV": 7.49}, "structure": {"cell": {"a": 6.637, "b": 9.388, "c": 6.66}, "sites": [["Ca", "4e", 0, 0.25, 0.0368], ["Ca", "8g", 0.25, 0.5185, 0.25], ["Si", "4e", 0, 0.25, 0.5011], ["O", "4a", 0, 0, 0]], "relaxed_in": "r²SCAN", "starting_structure": "a calculated one from the Materials Project"}, "ground_state": {"method": "r²SCAN", "program": "dft", "energy_above_hull_meV_per_atom": 0, "magnetic_order": "none"}, "notes_on_the_results": {"notes": ["The cheapest pair that stays exchanged is Ca1–Si (3.09 Å), whose exchange takes 7.49 eV.", "The mean distance to the atoms that were nearest to each site goes from 2.36 to 2.44 Å with Si on Ca1's site and from 3.30 to 3.45 Å with Ca on Si's site. The only distance that shortens by 0.4 Å or more, to under 3.6 Å, is O–Si, from 2.36 to 1.83 Å.", "It has a moment of 1.95 μB. The crystal's gap in r²SCAN is 0.30 eV, and the swap leaves 1.0 electrons in it, about 0.2 eV above the valence band (from 0.1 to 0.7 eV in this cell).", "A learned potential (PET-OMat) gave DFT its first guesses. It also pushed the atoms around this pair to look for other minima, and the lowest that it reached in that way went back in DFT. Also relaxed: Ca2–Si (5.68 Å), 0.96 eV higher. Ca2–Si (5.70 Å) doesn't count, since on relaxing one of the two atoms goes back to its own site. Ca1–Si (3.33 Å), Ca2–Si (3.20 Å), Ca2–Si (3.45 Å) and Ca2–Si (5.82 Å) don't count, since in that potential one of the two atoms goes back to its own site.", "The remaining notes are on the crystal's structure and ground state.", "In r²SCAN, a gap as narrow as this crystal's is often half the real one, or less."]}, "run_times": {"this_property": ["The learned potential PET-OMat, relaxations of a supercell with an antisite pair, 2 runs (60 atoms): 58 s (4 defect positions) and 79 s (3 defect positions) on 16 vCPUs.", "r²SCAN relaxation in a fixed cell, 9 runs (60 atoms, 8 k-points): from 85 s (4 steps) to 1.7 h (spin-polarised, 35 steps) on 16 vCPUs, summing to 3.1 h.", "r²SCAN relaxation in a fixed cell (60 atoms, 8 k-points, spin-polarised, 9 steps): 20 min on 32 vCPUs (AMD EPYC).", "r²SCAN single point, 11 runs (60 atoms): from 59 s (8 k-points, spin-polarised) to 8.9 min (32 k-points, spin-polarised) on 16 vCPUs, summing to 33 min.", "r²SCAN single point, 2 runs (10 atoms): 4 s (48 k-points) and 7 s (192 k-points) on 4 vCPUs (AMD EPYC).", "r²SCAN relaxation in a fixed cell, with its SCF unconverged (60 atoms, 8 k-points, spin-polarised): 4.6 min on 16 vCPUs (AMD EPYC).", "Together these used 71 vCPU-hours.", "Its runs, timed or not, include those on the perfect crystal."]}}